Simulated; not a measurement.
{"formula": "C", "space_group": "P6_3/mmc", "property": "the elastic constants, and the bulk, shear and Young's moduli, in a hybrid", "method": {"name": "small strains in a hybrid, starting from the crystal as relaxed in B3LYP", "program": "dft", "run_in": "B3LYP", "as_run": ["The DFT code strained the relaxed crystal in B3LYP. Its stresses are corrected for a coarse k-mesh by runs of r²SCAN. r²SCAN has next to no gap there, so that correction is rough. With unscreened exchange a metal's shear constants may be further off."], "by_quantity": ["elastic constant C₁₁, elastic constant C₁₂, elastic constant C₁₃, elastic constant C₃₃, elastic constant C₄₄, elastic constant C₆₆: B3LYP; from a calculation that gave no moduli"], "in_general": "The crystal is strained slightly along each independent direction, in the hybrid that relaxed it and its own magnetic order. Each cell's atoms are relaxed on a coarse k-mesh, and r²SCAN's change of stress on a fine one corrects for that, except in a magnetic or correlated insulator, or where a strain nearly closes r²SCAN's gap. The moduli are Hill's means at 0 K. The DFT code relaxes the crystal and each strained cell's atoms, and gives the stresses. Our own scripts combine them and fit the constants."}, "caution": "Some of these results are doubtful; see the notes after them.", "values": {"bulk_modulus_in_GPa": null, "shear_modulus_in_GPa": null, "Young's_modulus_in_GPa": null}, "structure": {"cell": {"a": 2.456, "c": 12.275}, "sites": [["C", "2b", 0, 0, 0.25], ["C", "2c", "1/3", "2/3", 0.25]], "relaxed_in": "B3LYP", "starting_structure": "a measured one from the Crystallography Open Database"}, "notes_on_the_results": {"notes": ["The DFT code strained the relaxed crystal in B3LYP. Its stresses are corrected for a coarse k-mesh by runs of r²SCAN. r²SCAN has next to no gap there, so that correction is rough. With unscreened exchange a metal's shear constants may be further off.", "Elastic constants in GPa (atoms relaxed under strains of about 2%, x along a and y in the plane of a and b): C₁₁ = 595, C₁₂ = 108, C₁₃ = 0.0, C₃₃ = 0.2, C₄₄ = 0.0.", "No moduli are given, since the strain ε₃ costs too little to tell whether the crystal is mechanically stable.", "With 675 k-points on the coarse mesh in place of 507, it isn't clearly stable either."], "on_the_method": {"caveats": ["With 675 k-points on the coarse mesh in place of 507, it isn't clearly stable either.", "Its layers, chains or molecules are all but unbound in this functional, so its volume probably depends on where the relaxation stopped."]}}, "run_times": {"this_calculation": ["r²SCAN relaxation in a fixed cell for the elastic constants, with its SCF unconverged (4 atoms, 5,400 k-points, 1 step): 13 s on 16 vCPUs (AMD EPYC).", "r²SCAN relaxation in a fixed cell for the elastic constants, 5 runs (4 atoms, 5,400 k-points): from 3 s (1 step) to 16 s (4 steps) on 16 vCPUs (AMD EPYC), summing to 45 s.", "B3LYP relaxation in a fixed cell for the elastic constants, 4 runs (4 atoms, 507 k-points): from 8 s (1 step) to 44 s (3 steps) on 16 vCPUs (AMD EPYC), summing to 1.8 min.", "r²SCAN single point for the elastic constants, 10 runs (4 atoms): from 1 s (507 k-points) to 7 s (675 k-points) on 4 vCPUs, summing to 24 s.", "r²SCAN single point for the elastic constants, 2 runs (4 atoms, 5,400 k-points): 4 to 5 s each on 16 vCPUs (AMD EPYC).", "B3LYP single point for the elastic constants, 4 runs (4 atoms, 675 k-points): 14 to 33 s each on 16 vCPUs (AMD EPYC), summing to 86 s.", "Together these used 70 vCPU-minutes."]}}